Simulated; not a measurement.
{"formula": "Fe5SiB2", "space_group": "I4/mcm", "property": "surface energy and work function", "of": {"face": "(0 0 1)", "termination": "half a plane of Si, with 2 Fe at 1.15 Å beneath it as cut"}, "method": {"name": "r²SCAN on a slab", "program": "dft", "known_error": "In our r²SCAN tests on four faces of Fe and Ni, work functions were 0.25 to 1.0 eV too low, and Fe's mean surface energy matched measurement; other magnets' are untested."}, "notes": ["The slab was started in the crystal's magnetic order, and no other was tried at the face.", "The surface stress is rough: in our test on one face of a metal, it went from 0.8 to 1.9 N/m with the mesh and the thickness.", "The moments are sizes, for each element's outermost atoms, however deep those lie. Each is within a sphere whose radius is about 0.4 of its atom's shortest bond, so a change in that bond at the face changes the value by that alone.", "The cut leaves half of one plane on each side, and a face that ends in a whole plane can have very different values.", "The cut breaks 32.5 Fe–Si (2.36 to 2.57 Å) and 13.0 Fe–Fe (2.63 Å) bonds per nm², for the two new faces together.", "The slab is bare and stoichiometric. A learned potential (PET-OMat) chose its cut and starting positions, from which r²SCAN relaxed it. A reconstruction may have been missed, and no other thickness was tried.", "The remaining notes are on the crystal's structure and ground state.", "r²SCAN can give a metal moments that are too large, or that the real one lacks, and can choose the wrong order."], "values": {"surface_energy_J_per_m2": 2.3, "work_function_eV": 4.69, "tensile_surface_stress_averaged_over_directions_N_per_m": 2.1, "outer_atoms_move_out_from_slab_middle_A": {"Si": -0.02}, "moment_within_spheres_of_topmost_atoms_μB": {"Fe": {"least": 1.98, "greatest": 2.63}}, "their_moment_within_spheres_in_the_crystal_μB": {"Fe": 2.29}}, "structure": {"cell": {"a": 5.549, "c": 10.262}, "sites": [["Fe", "4c", 0, 0, 0], ["Fe", "16l", 0.1683, 0.6683, 0.1381], ["Si", "4a", 0, 0, 0.25], ["B", "8h", 0.3825, 0.8825, 0]], "relaxed_in": "r²SCAN", "starting_structure": "a calculated one from the Materials Project", "slab": {"atoms": 64, "thickness_A": 10.3, "surface_cell": {"a": 7.85, "b": 7.85, "gamma": 90.0}}}, "ground_state": {"method": "r²SCAN", "program": "dft", "energy_above_hull_meV_per_atom": 0, "magnetic_order": "ferromagnetic"}, "notes_on_the_results": {"notes": ["Another cut of this face gives 2.4 J/m², as the mean of its two sides."]}, "run_times": {"this_property": ["The learned potential PET-OMat, first guess at the structure, which DFT may not use (16 atoms): 8 s on 4 vCPUs (Intel Xeon).", "The learned potential PET-OMat, screening and relaxations of candidate slabs, 3 runs (at most 96 atoms): from 64 s (1 face) to 2.6 min (13 faces) on 16 vCPUs, summing to 5.5 min.", "r²SCAN relaxation in a fixed cell, 7 runs (spin-polarised, cell with vacuum): from 2.8 min (32 atoms, 49 k-points, 4 steps) to 5.0 h (96 atoms, 28 k-points, 6 steps) on 16 vCPUs, summing to 11 h.", "r²SCAN single point, 10 runs (spin-polarised): from 2.6 min (32 atoms, 100 k-points, cell with vacuum) to 24 min (48 atoms, 90 k-points, cell with vacuum) on 16 vCPUs, summing to 1.8 h.", "r²SCAN single point, 3 runs (spin-polarised): from 7.2 min (32 atoms, 765 k-points) to 67 min (96 atoms, 45 k-points, cell with vacuum) on 32 vCPUs (AMD EPYC), summing to 98 min.", "Together these used 251 vCPU-hours.", "These runs were for 7 cuts of its faces together."]}}